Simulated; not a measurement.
{"property": "XPS core-level shifts at a defect", "host": "zinc-blende GaAs", "formula": "GaAs", "space_group": "F-43m", "defect": "As on a site of Ga next to Si on a site of Ga", "symbol": "As_Ga–Si_Ga(+1)", "charge": 1, "series": ["Core-level shifts of Si in zinc-blende GaAs", "Core-level shifts of the host's atoms around a guest on a site of Ga next to As on a site of Ga in zinc-blende GaAs"], "method": "Every value is calculated by DFT, and not measured, in the plane-wave PAW program VASP 6.6.1. The cell has 216 sites, on a lattice from r²SCAN in our DFT code, with one mean-value k-point, a cutoff of 410 eV, a finer grid for the density than usual and the PAW files As_GW, Ga_GW and Si_GW. The Ga that gets a hole has Ga_d_GW instead, whose d shell is in the valence, both with the hole and without, but not in the relaxation or the table of atoms. The start is the lowest state of this charge in an earlier search of many sites, shapes and spins, in r²SCAN and HSE06. Its relaxation is in the meta-GGA r²SCAN, as a closed shell. That state's bonds, charges and core levels are used to choose at most three atoms, within 5.5 Å of the defect. On that structure, r²SCAN, the screened hybrid HSE06 and the GGA PBEsol give each one's binding energy as the difference of two total energies (ΔSCF), without and with a whole core hole. Its electron leaves the cell, the valence electrons relax, and the atoms and the other core electrons are held. The hole has no spin, and there is no spin–orbit coupling. Such an energy holds a constant of the PAW file, so only its shift is given, from a reference in the same supercell. Our own code aligns each cell with the perfect one by its far atoms' core levels, and takes out the potential of a charged defect's images, as Kumagai and Oba's point charges (Phys. Rev. B 89, 195205) in the crystal's calculated static permittivity. Bader charges are from critic2, with the smooth valence density summed in the whole density's basins, so they can differ from all-electron ones. The warm-ups start from neutral atoms' density, which in a charged cell draws a harmless warning from VASP's mixer (BRMIX).", "definitions": "A positive shift is to a higher binding energy. It's that between two peaks of one sample, with one Fermi level, in the limit of few defects. A defect that moves the Fermi level also moves all the peaks together, which isn't counted. A charged defect's own potential is counted, with no screening by free carriers or by a nearby defect of the other sign. The initial-state part is from the Kohn–Sham core level in the ground state, and the screening part is the rest, which is negative where the electrons screen the hole better than at the reference. The final state is the one that an SCF with a closed shell reached, and there are no satellites, widths or intensities. Few atoms lie beside a dilute defect, so a shift doesn't show that its peak could be seen. A small v is a vacancy.", "lab_check": "This method missed its lab check, whose mark was a mean miss of 25%. On 36 shifts of a host's atom with one or two known bonds changed, r²SCAN's mean miss was 0.63 eV, or 56% of the measured shifts' mean size (59% in HSE06 and 52% in PBEsol). Of the 34 that were measured at 0.3 eV or more, it gave 33 the right sign and 1 almost no shift, but it gave the smaller shift of Si–H in silicon the wrong sign. All are lines of O, C, Si, Ge or As, so no metal's line was checked, and none was measured at a lone defect in a bulk crystal. They are of the same bond at a surface, at an interface or in a film, where its strain, screening and charge differ. Our shift was too large in 13 of the 14 where our defect was charged (mostly O–H), and too small in 15 of the 22 where it was neutral. On 6 shifts between two forms of a guest, mostly in heavily doped or implanted samples, r²SCAN's mean miss was 2.55 eV (89%), with every sign right. Most of that miss is from two shifts in SiO₂ between forms of opposite charge, which it made about 2.5 times too large.", "known_error": "In our tests in r²SCAN, a cell about twice as large moved 35 shifts at 16 charged defects by a mean 0.02 eV (1.5% of their mean size) and at most 0.08, and 12 shifts at 6 neutral ones by a mean 0.04 eV (6%) and at most 0.15, at a deep defect in silicon. A cutoff of 600 eV with harder PAW files for the light elements moved 20 shifts by a mean 0.01 eV (0.7%). Like atoms' core levels in the perfect cells differ by up to 0.04 eV, and mostly by under 0.01, so a shift of under 0.1 eV means little. Searching 61 defects again, with three times the random moves, found a lower state at 7 of their 183 stable charges (4%).", "notes": ["With one k-point, atoms that should be alike beside a deep defect in silicon can differ in their places and shifts, and the most shifted of them is the one given. This host's narrow gap probably gives it the same error.", "In our tests on a few gas molecules, the frozen core of this PAW file for Si made Si 2p shifts about 10% larger than all-electron ΔSCF's in PySCF with bonds to F or Cl, and about 20% with bonds to O.", "This PAW file for As freezes the shallow 3d shell that holds the hole, which can put its shifts off, above all beside O or F. "], "lines": [{"line": "Si 2p", "atom": "Si2", "which": "the defect's own Si", "neighbours_in_r²SCAN": "4 As at 2.32 to 2.40 Å", "Bader_charge_in_r²SCAN_e": 1.28, "against": "the line of Si_Ga(+1) in the same crystal", "note": "With the hole in the reference the far atoms feel only part of the charge that they do of a hole in the perfect crystal (73% in PBEsol). So some charge may have fallen towards that hole, or another final state may lie close by, and this shift is less sure.", "shift_eV": {"r²SCAN": -0.21, "HSE06": -0.22, "PBEsol": -0.18}, "agreement_between_methods": "The three methods agree on the sign. They span 0.04 eV, or 20% of their mean size.", "parts_in_r²SCAN_eV": {"initial_state": -0.18, "screening": -0.03}, "alignment_and_images_included_in_r²SCAN_eV": 0.0, "reference_sites_in_r²SCAN": [{"neighbours": "4 As at 2.39 Å"}]}, {"line": "As 3d", "atom": "As1", "which": "part of the defect itself, on no site of As's own or sharing one", "neighbours_in_r²SCAN": "4 As at 2.53 to 2.73 Å", "Bader_charge_in_r²SCAN_e": 0.21, "against": "the line of As in the perfect crystal", "note": "With the hole the far atoms feel only part of the charge that they do of a hole in the perfect crystal (69% in PBEsol). So some charge may have fallen towards that hole, or another final state may lie close by, and this shift is less sure.", "shift_eV": {"r²SCAN": 1.03, "HSE06": 1.1, "PBEsol": 0.92}, "agreement_between_methods": "The three methods agree on the sign. They span 0.18 eV, or 18% of their mean size.", "parts_in_r²SCAN_eV": {"initial_state": 1.16, "screening": -0.13}, "alignment_and_images_included_in_r²SCAN_eV": 0.18, "reference_sites_in_r²SCAN": [{"neighbours": "4 Ga at 2.45 Å", "Bader_charge_e": -0.67}]}, {"line": "Ga 2p", "atom": "Ga18", "which": "of the Ga at and around the defect, the one with the largest initial-state shift, which is on or near a site of its own, 4.0 Å from the nearest part of the defect", "neighbours_in_r²SCAN": "4 As at 2.43 to 2.49 Å", "Bader_charge_in_r²SCAN_e": 0.67, "against": "the line of Ga in the perfect crystal", "shift_eV": {"r²SCAN": 0.34, "HSE06": 0.35, "PBEsol": 0.32}, "agreement_between_methods": "The three methods agree on the sign. They span 0.03 eV, or 9% of their mean size.", "parts_in_r²SCAN_eV": {"initial_state": 0.36, "screening": -0.02}, "alignment_and_images_included_in_r²SCAN_eV": 0.17, "reference_sites_in_r²SCAN": [{"neighbours": "4 As at 2.45 Å", "Bader_charge_e": 0.67}]}], "structure_in_r²SCAN": {"shape": "One As lies on a 4-fold site of Ga, with 4 As at 2.53 to 2.73 Å. One Si lies on a 4-fold site of Ga, with 4 As at 2.32 to 2.40 Å. Those two atoms are 4.18 Å apart.", "largest_force_eV_per_Å": 0.02, "triplet_above_the_closed_shell_at_this_structure_and_k_point_eV": 1.01, "nearest_and_most_shifted_atoms": {"columns": "atom, x, y and z (Å from the defect's middle), Bader charge (e), and initial-state shift (eV; As 3d, Ga 2p and Si 2p) from its own site in the perfect crystal, or for one of the defect's own atoms from its reference. The initial-state shifts of Ga are rough here, with the d shell frozen, which has moved them by up to 0.6 eV, or more than their size", "rows": ["As1 1.488 -0.009 -1.466 +0.21 +1.16", "Si2 -1.488 0.009 1.467 +1.28 -0.18", "As3 -0.203 -1.403 0.154 -0.77 +0.23", "As4 -2.865 -1.340 2.845 -0.76 +0.47", "As5 -2.792 1.417 0.022 -0.75 +0.57", "As6 -0.037 1.416 2.768 -0.75 +0.58", "As7 0.058 1.501 -2.913 -0.52 +0.56", "As8 2.923 1.543 -0.060 -0.53 +0.49", "As9 2.997 -1.370 -3.034 -0.56 +0.24", "Ga10 4.282 -2.771 -1.476 +0.67 +0.19", "Ga11 -4.249 -2.790 1.368 +0.67 +0.28", "Ga12 -1.386 -2.791 4.229 +0.67 +0.27", "Ga13 -4.281 0.084 4.265 +0.66 +0.12", "Ga14 1.450 -2.779 -4.309 +0.67 +0.18", "Ga15 4.277 0.044 1.366 +0.67 +0.26", "Ga16 -1.432 2.885 4.218 +0.67 +0.29", "Ga17 1.409 2.871 1.344 +0.67 +0.38", "Ga18 -1.354 2.857 -1.419 +0.67 +0.41"]}, "references": {"Si_Ga(+1)": "One Si lies on a 4-fold site of Ga, with 4 As at 2.39 Å."}, "primitive_cell_Å": ["2.8340 -2.8341 0.0000", "-2.8340 0.0000 -2.8340", "2.8340 2.8341 0.0000"], "supercell_matrix": [[3, 6, 3], [3, 0, 3], [3, 0, -3]], "nearest_image_Å": 17}, "run_times": ["r²SCAN relaxation in VASP, with core levels and a triplet's single point, 2 runs (216 atoms): 1,054 to 1,169 s each on 16 vCPUs (AMD EPYC).", "r²SCAN relaxation of the perfect cell in VASP, with core levels (216 atoms): 655 s on 16 vCPUs (AMD EPYC).", "r²SCAN single point in VASP, and its Bader charges in critic2, 3 runs (216 atoms): 976 to 1,143 s each on 16 vCPUs (AMD EPYC, Intel Xeon).", "r²SCAN single points without a core hole and with each, in VASP, from a semilocal warm-up, 5 runs (216 atoms): 717 to 1,392 s each on 16 vCPUs (AMD EPYC, Intel Xeon).", "HSE06 single point without a core hole, in VASP, from a semilocal warm-up, 5 runs (216 atoms): 1,531 to 2,778 s each on 16 vCPUs (AMD EPYC, Intel Xeon).", "HSE06 single point with a core hole, in VASP, from a semilocal warm-up, 6 runs (216 atoms): 1,613 to 2,923 s each on 16 vCPUs (AMD EPYC, Intel Xeon).", "PBEsol single points without a core hole and with each, in VASP, from a semilocal warm-up, 5 runs (216 atoms): 416 to 937 s each on 16 vCPUs (AMD EPYC, Intel Xeon).", "PBEsol single point without a core hole, in VASP, from a semilocal warm-up (216 atoms): 140 s on 16 vCPUs (Intel Xeon)."]}